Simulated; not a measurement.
{"formula": "Mg2NiGa6", "space_group": "C2/m", "property": "optical response and colour of a metal", "method": {"name": "r²SCAN", "program": "dft", "known_error": "In our tests on 21 metals, its reflectance near 633 nm missed the measured one by 4 percentage points in the median, but by 19 to 28 in copper, TiN and AuAl₂, and in an earlier test by 38 in VN."}, "notes": ["The spectrum is that of independent particles, without local fields or spin–orbit coupling. The free electrons' damping isn't calculated, but taken as 0.1 eV. The transitions between bands are smeared by 0.1 eV, and their lifetimes, which would smooth peaks and dips, are left out.", "A reflectance is a flat surface's at normal incidence, and the colour is that of its mirror reflection in daylight. They and ε are means over polarisations. The film is free-standing and has that mean ε, and the sunlight is AM1.5G. The sphere is far smaller than the wavelength, and a value for a range is a mean over photon energy.", "The lowest plasmon is taken as the first energy at which ε₁ rises through zero with an ε₂ under 2, or under 5 if that zero is sharp. The strongest peak of energy loss can lie far higher. Over 8 eV ε₁ often grazes zero, so the plasmon can be many eV wide, and another zero could have counted. Its energy hasn't been tested against measurement."], "values": {"unscreened_plasma_energy_of_free_electrons_eV": 6.5, "least_unscreened_plasma_energy_over_polarisations_eV": 5.61, "polarisation_of_plasmon_and_onset": "in the direction in which the crystal conducts best", "lowest_plasmon_eV": 14.25, "interband_onset_eV": null, "reflectance_percent": {"450 nm": 70, "550 nm": 71, "633 nm": 73, "650 nm": 73}, "permittivity_at_633_nm": {"ε1": -17, "ε2": 31}, "interband_ε2": {"0.5 eV": 92, "0.75 eV": 73, "1 eV": 55, "1.25 eV": 48, "1.5 eV": 40, "2 eV": 30, "3 eV": 18, "5 eV": 4.7}, "plasmonic_quality_−ε1/ε2_at_633_nm": 0.56, "colour_CIELAB": {"L*": 87, "a*": 1, "b*": 1, "C*": 2}, "sunlight_absorbed_by_an_opaque_piece_percent": 26, "daylight_through_a_10_nm_film_percent": 13, "width_of_hyperbolic_range_eV": 0.0, "absorption_of_a_small_sphere_in_water_um2_per_um3": {"400 to 700 nm": 8.8, "700 to 1350 nm": 2.6}, "mean_interband_ε2_from_800_to_2500_nm": 59}, "structure": {"cell": {"a": 9.426, "b": 5.346, "c": 6.006, "beta": 90.59}, "sites": [["Mg", "4i", 0.3355, 0, 0.096], ["Ni", "2a", 0, 0, 0], ["Ga", "4i", 0.1667, 0, 0.6854], ["Ga", "8j", 0.0863, 0.2524, 0.3193]], "relaxed_in": "r²SCAN", "starting_structure": "a calculated one from the Alexandria database"}, "ground_state": {"method": "r²SCAN", "program": "dft", "energy_above_hull_meV_per_atom": 91, "magnetic_order": "none"}, "notes_on_the_results": {"notes": ["The free electrons' plasma energy is 6.50 eV (7.1 along a, 6.7 along b and 5.6 along c). The plasmon is given for light polarised in the direction in which the crystal conducts best. With the transitions between bands, the lowest plasmon lies at 14.25 eV, where that polarisation's ε₁ rises through zero and ε₂, with the free electrons' part, is 0.18.", "For light polarised in the direction in which the crystal conducts best, the ε₂ of the transitions between bands is already over 1 at 0.3 eV, the lowest energy that is looked at, so no onset is given. A clear window, in which it stays under 1 just above the plasmon, is looked for only where the plasmon lies under 5 eV.", "At 633 nm, by axis, ε is −24 + 27i at 3° from a, −22 + 28i along b and −5.8 + 39i nearly perpendicular to the ab plane. Depending on the polarisation, the reflectance runs from 66 to 77%, a contrast of 11 points.", "The absorption of a small sphere of it in water has no strong, clear peak between 0.5 and 5 eV, but rises to 59 μm² per μm³ by 5 eV. The sphere's plasmon needs ε₁ near −3.5 and a small ε₂.", "From 1.14 eV to 1.59 eV, ε₁ is negative for one polarisation and positive for another. But to count as hyperbolic it has to be larger in size than ε₂ in both, and no such range is 0.05 eV wide. Within that stretch it comes nearest at 1.24 eV, where ε is −42 + 55i along a and 3.8 + 40i along c."]}, "run_times": {"this_property": ["r²SCAN single point with independent-particle optics (9 atoms, 448 k-points, 111 bands, k·p interpolation between the k-points): 6.0 min on 4 vCPUs (Intel Xeon)."]}}